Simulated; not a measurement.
{"formula": "FeP4", "space_group": "P2_1/c", "property": "lattice thermal conductivity", "of": {"temperature_K": 600}, "method": {"name": "the phonons' Boltzmann equation with three-phonon, four-phonon and isotope scattering, and wave-like tunnelling between branches, on forces from r²SCAN", "program": "The DFT code, phono3py 4.13 and FourPhonon 1.3, with our own scripts for the force constants", "known_error": "In our test of r²SCAN near 300 K on 44 crystals that are bonded in three dimensions, it lay typically 13% above single crystals' measured values and 50% above polycrystals', and one in ten was off by a factor of 2."}, "notes": ["The conductivity is a mean over directions, for the perfect lattice as it is at 0 K, whether or not that survives to this temperature.", "The force constants were fitted to the forces in 70 randomly displaced supercells, with Born charges found by perturbation theory with r²SCAN.", "The strongest bonds set the cubic forces' share, which says little of a loosely held atom.", "The carriers' medians are weighted by the heat that each mode carries, and that of the free path needn't be the product of the other two. These medians follow whichever modes still carry the heat, so more scattering can raise them.", "Branches are counted from the lowest at each wavevector.", "The phonons' mesh has 189 wavevectors, and a listed mode's share of the heat is that of all its equivalent wavevectors together. The modes nearest Γ also stand for the longer waves that the mesh misses, so their shares, and those of the lowest frequencies, depend on the mesh.", "Tunnelling between branches is in the conductivity, and is left out of the shares of the heat and of the medians.", "An element's sites are numbered in the order in which the structure lists them.", "Wavevectors q are in the reciprocal axes of the conventional cell.", "The remaining notes are on the crystal's structure and ground state.", "A real form can lie above another if it is made at high pressure or temperature. DFT can also misrank two forms, as r²SCAN puts rutile above anatase, and hcp Co above bcc.", "r²SCAN puts the magnetic metals Cr, Fe and Co too low in energy beside many of their compounds, so one that has been made can seem unstable, most of all where that element is among its competing phases.", "The gap in r²SCAN is typically 20 to 30% too narrow, by our tests."], "caution": "The crystal's structure or ground state is in some doubt; see the notes after the results.", "structure": {"cell": {"a": 4.615, "b": 13.641, "c": 6.997, "beta": 101.57}, "sites": [["Fe", "2a", 0, 0, 0], ["Fe", "4e", 0.1426, 0.1695, 0.3812], ["P", "4e", 0.0725, 0.7249, 0.8644], ["P", "4e", 0.1961, 0.5535, 0.2506], ["P", "4e", 0.2636, 0.6129, 0.6953], ["P", "4e", 0.3455, 0.1072, 0.1465], ["P", "4e", 0.3686, 0.056, 0.5706], ["P", "4e", 0.4927, 0.2195, 0.9686]], "relaxed_in": "r²SCAN", "starting_structure": "a calculated one from the Materials Project"}, "values": {"conductivity_W_per_m_K": 16, "conductivity_by_axis_W_per_m_K": {"a": 17, "b": 14, "c": 16}, "isotopically_pure_conductivity_W_per_m_K": 16, "conductivity_in_100_nm_grains_W_per_m_K": 10, "conductivity_by_axis_within_one_100_nm_grain_W_per_m_K": {"a": 11, "b": 9.0, "c": 11}, "frequency_below_which_heat_is_carried_in_100_nm_grains_cm-1": {"50%": 150, "90%": 260}, "percent_of_heat_by_the_lowest_three_branches_in_100_nm_grains": 41, "lattice_thermal_diffusivity_mm2_per_s": 5.8, "isochoric_heat_capacity_MJ_per_m3_K": 2.71, "heat_carriers": {"median_free_path_nm": 42, "median_speed_km_per_s": 4.6, "median_lifetime_ps": 9.0, "percent_of_heat_capacity_that_carries_half_the_heat": 1.6}, "frequency_below_which_heat_is_carried_cm-1": {"50%": 126, "90%": 236}, "percent_of_heat_by_frequency_cm-1": {"0 to 50": 6, "50 to 100": 30, "100 to 150": 26, "150 to 200": 20, "200 to 250": 10, "250 to 300": 5, "over 300": 3}, "percent_of_heat_by_branch": {"1": 22, "2": 15, "3": 16, "4": 6, "5": 7, "6": 4, "7 to 90": 29}, "modes_that_carry_the_most_heat": [{"branch": 1, "at": "q = (1/9, 1/3, 0)", "equivalent_wavevectors": 4, "frequency_cm-1": 57, "speed_km_per_s": 4.8, "lifetime_ps": 45, "percent_of_heat": 2.3}, {"branch": 3, "at": "q = (0, 1/3, 0)", "equivalent_wavevectors": 2, "frequency_cm-1": 66, "speed_km_per_s": 7.6, "lifetime_ps": 26, "percent_of_heat": 2.1}, {"branch": 3, "at": "q = (1/9, 0, 0)", "equivalent_wavevectors": 2, "frequency_cm-1": 67, "speed_km_per_s": 8.1, "lifetime_ps": 25, "percent_of_heat": 2.1}, {"branch": 1, "at": "q = (0, 1/3, 1/7)", "equivalent_wavevectors": 4, "frequency_cm-1": 51, "speed_km_per_s": 4.8, "lifetime_ps": 36, "percent_of_heat": 1.8}, {"branch": 3, "at": "q = (0, 0, 1/7)", "equivalent_wavevectors": 2, "frequency_cm-1": 55, "speed_km_per_s": 7.9, "lifetime_ps": 25, "percent_of_heat": 1.6}, {"branch": 1, "at": "q = (1/9, 1/3, −1/7)", "equivalent_wavevectors": 4, "frequency_cm-1": 65, "speed_km_per_s": 5.0, "lifetime_ps": 27, "percent_of_heat": 1.4}, {"branch": 1, "at": "q = (1/9, 0, 0)", "equivalent_wavevectors": 2, "frequency_cm-1": 46, "speed_km_per_s": 5.7, "lifetime_ps": 26, "percent_of_heat": 1.1}, {"branch": 1, "at": "q = (0, 1/3, 0)", "equivalent_wavevectors": 2, "frequency_cm-1": 45, "speed_km_per_s": 5.4, "lifetime_ps": 25, "percent_of_heat": 1.1}], "heat_capacity_weighted_anharmonic_linewidth_percent_of_frequency": 0.53, "cubic_forces_at_classical_thermal_displacements_percent_of_harmonic": 16, "four_phonon_percent_of_heat_carrying_phonons_scattering": 6, "tunnelling_percent_of_conductivity": 4}, "ground_state": {"method": "r²SCAN", "program": "dft", "energy_above_hull_meV_per_atom": 6, "magnetic_order": "none"}, "notes_on_the_results": {"notes": ["The conductivity would be 7% higher without four-phonon scattering, and 1% higher in the relaxation-time approximation.", "Our own correction for the longest sound waves, which phono3py's mesh samples poorly, gives 11% of the conductivity.", "The grains' walls are taken to scatter every phonon. The conductivity in grains includes 0.68 W/(m K) of tunnelling, which was calculated again with the walls' scattering added to the modes' widths. The values by axis within one grain include tunnelling.", "Tunnelling isn't calculated again for the mean values without four-phonon scattering and with one isotope of each element, but is held at 0.66 W/(m K).", "By the fitted force constants, the lowest optical mode at Γ is 128 cm⁻¹, with 72% of its kinetic energy on P (22% on P6 and 22% on P1) and 28% on Fe (28% on Fe2); and the lowest mode of the waves that double the cell, at q = (0, 1/2, 0), is 66 cm⁻¹, with 70% of its kinetic energy on P (12% on P6 and 12% on P1) and 30% on Fe (20% on Fe2). A mode can be low because its atoms are heavy, so these shares needn't show which atom is held most loosely.", "A separate calculation of its harmonic spectrum, by frozen waves, found no imaginary mode at its own wavevectors.", "The remaining notes are on the crystal's structure and ground state.", "The crystal lies 6 meV per atom above another structure of this formula, a measured one (COD 1539808) in space group C2/c."]}, "run_times": {"this_property": ["Drawing of randomly displaced supercells: 3 s on 4 vCPUs (AMD EPYC).", "r²SCAN single point, 74 runs: from 12 s (90 atoms, 8 k-points) to 76 s (150 atoms, 6 k-points) on 16 vCPUs, summing to 36 min.", "r²SCAN DFPT permittivity and Born charges with their ground state (30 atoms, 56 k-points, further k-points of its own for the field's response): 98 s on 16 vCPUs (AMD EPYC).", "phono3py and FourPhonon, phonon Boltzmann transport with three-phonon scattering and randomly sampled four-phonon processes, after a fit of force constants to given forces (30 atoms, 189 three-phonon q-points): 12 min on 16 vCPUs (AMD EPYC).", "Together these used 13 vCPU-hours."]}}